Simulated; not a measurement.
{"formula": "CaPbMgCl6", "space_group": "P-31c", "property": "electric field gradients and quadrupole couplings", "method": {"name": "r²SCAN+rVV10", "program": "dft", "known_error": "In our tests on 74 crystals, 83 quadrupole couplings of various elements lay typically 10% from the measured ones, and within 25% four times in five, though small ones can be far off."}, "notes": ["The gradients are for atoms at rest. Vzz is the tensor's principal value of largest size. A coupling is the size of eQVzz/h, for the isotope's tabulated quadrupole moment Q (Stone, IAEA, INDC(NDS)-0833, 2021).", "Spin–orbit coupling is left out, which can move the gradients at and beside Pb. In our tests it moved some heavy elements' by next to nothing, and Bi's in Bi₂Se₃ by over half.", "We haven't compared a gradient at Pb with measurement, so the known error doesn't cover it.", "The remaining notes are on the crystal's structure and ground state.", "Without spin–orbit coupling, the gap in r²SCAN+rVV10 of a halide of Tl or Pb is typically about 10% too narrow.", "With spin–orbit coupling a gap in r²SCAN+rVV10 is usually too narrow, so it needn't be nearer the real one than the gap without."], "caution": "Some of these results are doubtful; see the notes after them.", "structure": {"cell": {"a": 6.75, "c": 12.163}, "sites": [["Ca", "2c", "1/3", "2/3", 0.25], ["Pb", "2b", 0, 0, 0], ["Mg", "2d", "2/3", "1/3", 0.25], ["Cl", "12i", 0.0237, 0.3693, 0.6313]], "relaxed_in": "r²SCAN+rVV10", "starting_structure": "a calculated one from the Alexandria database"}, "values": {"sites": {"Ca": {"Vzz_1e21_V_per_m2": 0.86, "asymmetry": 0.0, "isotope": "43Ca", "quadrupole_coupling_size_MHz": 0.847, "highest_NQR_line_MHz": 0.181}, "Pb": {"Vzz_1e21_V_per_m2": 0.44, "asymmetry": 0.0}, "Mg": {"Vzz_1e21_V_per_m2": -0.013, "asymmetry": 0.0, "isotope": "25Mg", "quadrupole_coupling_size_MHz": 0.06, "highest_NQR_line_MHz": 0.018}, "Cl": {"Vzz_1e21_V_per_m2": 6.4, "asymmetry": 0.97, "Vzz_axis": "at 32° to its shortest bond (to Mg)", "isotope": "35Cl", "quadrupole_coupling_size_MHz": 12.6, "highest_NQR_line_MHz": 7.24}}}, "ground_state": {"method": "r²SCAN+rVV10", "program": "dft", "energy_above_hull_meV_per_atom": 34, "magnetic_order": "none"}, "notes_on_the_results": {"notes": ["By Löwdin's projections, Cl's p orbital along the axis of Vzz holds 1.80 electrons, and the two across it 1.90 each on average. These counts move charge from anions to cations, so they compare only between sites with like neighbours, and to about 0.03 electron. In our tests an imbalance of under 0.2 electron followed the gradient poorly.", "Where the asymmetry is near 1, Vzz's sign and axis say little."]}, "run_times": {"this_property": ["r²SCAN+rVV10 single point with electric field gradients (18 atoms, 108 k-points): 10 s on 16 vCPUs (Intel Xeon).", "r²SCAN+rVV10 single point (18 atoms, 108 k-points): 20 s on 16 vCPUs (Intel Xeon).", "Together these used 8.0 vCPU-minutes."]}}